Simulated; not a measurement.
{"formula": "V12CoAl3", "space_group": "Pmmm", "property": "surface energy and work function", "of": {"face": "(1 0 0)", "terminations": ["V4Al2, with 2 V at 1.21 Å beneath it as cut", "2 V, with V4CoAl at 1.15 Å beneath it as cut"]}, "method": {"name": "r²SCAN on a slab", "program": "dft"}, "notes": ["The cut breaks 40.0 V–V (2.43 to 3.01 Å), 22.2 V–Al (2.62 to 2.69 Å) and 4.4 V–Co (2.63 Å) bonds per nm², for the two new faces together.", "The slab's two sides differ, so its energy and stress are their means, and any pair of numbers is in the order of the terminations.", "The slab is bare and stoichiometric. A learned potential (PET-OMat) chose its cut and starting positions, from which r²SCAN relaxed it, with its middle held.", "The remaining notes are on the crystal's structure and ground state.", "r²SCAN puts the magnetic metals Cr, Fe and Co too low in energy beside many of their compounds, so one that has been made can seem unstable, most of all where that element is among its competing phases."], "caution": "Some of these results are doubtful; see the notes after them.", "values": {"mean_surface_energy_J_per_m2": null, "work_function_eV": null}, "structure": {"cell": {"a": 4.72, "b": 4.719, "c": 9.535}, "sites": [["V", "2m", 0, 0.2559, 0], ["V", "2n", 0, 0.2386, 0.5], ["V", "2s", 0.5, 0, 0.1145], ["V", "2s", 0.5, 0, 0.3675], ["V", "4x", 0.257, 0.5, 0.2417], ["Co", "1f", 0.5, 0.5, 0], ["Al", "1h", 0.5, 0.5, 0.5], ["Al", "2q", 0, 0, 0.2489]], "relaxed_in": "r²SCAN", "starting_structure": "a calculated one from the Alexandria database", "slab": {"atoms": 48, "thickness_A": 14.2, "surface_cell": {"a": 4.72, "b": 9.54, "gamma": 90.0}}}, "ground_state": {"method": "r²SCAN", "program": "dft", "energy_above_hull_meV_per_atom": 79, "magnetic_order": "antiferromagnetic", "kind_of_order_is_decided_in_this_method": false}, "notes_on_the_results": {"notes": ["Those differ slightly, which adds to the error of any difference between the runs, and can by itself fail a check.", "The slab, or the cell that it's set against, may not have kept the crystal's state of spins and orbitals. So its figures are unreliable, and none is given as a value.", "The remaining notes are on the crystal's structure and ground state.", "The magnetic order is undecided, since the lowest states are too close to rank with confidence. DFT often gives a metal weak moments that the real one lacks, so this one's may not be real."], "on_the_method": {"known_error": "None applies, since it gives no value."}}, "run_times": {"this_property": ["The learned potential PET-OMat, first guess at the structure, which DFT may not use (16 atoms): 7 s on 4 vCPUs (AMD EPYC).", "The learned potential PET-OMat, screening and relaxations of candidate slabs, 3 runs (at most 96 atoms): from 63 s (1 face) to 3.2 min (15 faces) on 16 vCPUs, summing to 5.4 min.", "r²SCAN relaxation in a fixed cell, with its SCF unconverged, 6 runs (spin-polarised, cell with vacuum): from 32 min (32 atoms, 64 k-points, 3 steps) to 4.3 h (96 atoms, 16 k-points) on 16 vCPUs, summing to 15 h.", "r²SCAN relaxation in a fixed cell, 2 runs (spin-polarised, cell with vacuum): 2.1 h (32 atoms, 64 k-points, 5 steps) and 4.2 h (48 atoms, 32 k-points, 8 steps) on 32 vCPUs (Intel Xeon).", "r²SCAN single point, 8 runs (spin-polarised): from 62 s (16 atoms, 1,008 k-points) to 25 min (64 atoms, 81 k-points, cell with vacuum) on 16 vCPUs, summing to 64 min.", "r²SCAN relaxation in a fixed cell, 2 runs (spin-polarised, cell with vacuum): 4.1 min (48 atoms, 32 k-points, 9 steps) and 12 min (64 atoms, 36 k-points, 5 steps) on 16 vCPUs (AMD EPYC).", "r²SCAN relaxation in a fixed cell, out of memory, 2 runs (96 atoms, 16 k-points, spin-polarised, cell with vacuum): 5 to 10 s each on 32 vCPUs (Intel Xeon).", "Together these used 463 vCPU-hours.", "These runs were for 6 cuts of its faces together."]}}